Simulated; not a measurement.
{"formula": "La4GeSe2S", "space_group": "Imma", "property": "relaxed structure and formation energy", "method": {"name": "r²SCAN+rVV10", "program": "dft"}, "notes": ["A learned potential took the relaxation's first steps, and DFT finished it. No distortion of lower symmetry was looked for, except any that an order of spins or orbitals brings, so the crystal may be unstable against one.", "The hull is built from a list of measured and predicted phases of these elements, in the same method. Most of those were relaxed by a learned potential and then loosely by DFT, which in a few left the potential's cell as it was.", "The states at the Fermi level are averaged over about 0.1 eV.", "A label such as La1 counts that element's sites, in the structure's order.", "The formation energy is relative to double hcp La, diamond Ge, trigonal Se and orthorhombic S₈.", "Our list of phases has no other structure of this formula, so none was compared."], "values": {"formation_energy_eV_per_atom": -2.054, "energy_above_hull_meV_per_atom": 9, "cohesive_energy_eV_per_atom": 5.74, "band_gap_eV": 0.0, "states_at_fermi_level_per_eV_per_atom": 0.41, "unenhanced_sommerfeld_coefficient_mJ_per_K2_per_mol_of_atoms": 0.96, "density_g_per_cm3": 6.03, "volume_Å3_per_atom": 28.16, "magnetic_order": "none", "dimensions_of_bonding": 3, "is_polar": false, "nearest_neighbours_Å": {"La–Ge": 2.99, "La–S": 3.0, "La–Se": 3.08}, "neighbours": {"La1": "1 Ge at 2.99 Å, 2 S at 3.00 Å and 3 Se at 3.09 Å", "La2": "1 S at 3.00 Å, 2 Ge at 3.01 Å and 3 Se at 3.08 Å [LaSSe₃, with angles of 89, 90 and 178°]", "Ge": "6 La (2 at 2.99 and 4 at 3.01 Å) [octahedron]", "Se1": "6 La (4 at 3.08 and 2 at 3.09 Å)", "Se2": "6 La (2 at 3.08 and 4 at 3.09 Å)", "S": "6 La at 3.00 Å"}, "lowest_mixture_of_other_formulas": [{"formula": "La10Ge3Se7", "space_group": "C2/m", "share_of_atoms": 0.5, "formation_energy_eV_per_atom": -1.968, "structure_is_by_analogy": true}, {"formula": "La6GeS5", "space_group": "C2/m", "share_of_atoms": 0.3, "formation_energy_eV_per_atom": -2.246, "structure_is_from": "Alexandria"}, {"formula": "La4GeSe3", "space_group": "I4/mmm", "share_of_atoms": 0.2, "formation_energy_eV_per_atom": -2.027, "structure_is_from": "Alexandria"}], "energy_above_that_mixture_meV_per_atom": 9}, "structure": {"cell": {"a": 8.592, "b": 8.62, "c": 12.167}, "sites": [["La", "8h", 0, 0.0073, 0.7542], ["La", "8i", 0.2441, 0.25, 0.9967], ["Ge", "4a", 0, 0, 0], ["Se", "4b", 0, 0, 0.5], ["Se", "4c", 0.25, 0.25, 0.25], ["S", "4d", 0.25, 0.25, 0.75]], "relaxed_in": "r²SCAN+rVV10", "before_relaxation": {"source": "a calculated one from the Alexandria database", "space_group": "Imma", "cell": {"a": 8.614, "b": 8.657, "c": 12.204}, "sites": [["La", "8h", 0, 0.0079, 0.7538], ["La", "8i", 0.2443, 0.25, 0.9965], ["Ge", "4a", 0, 0, 0], ["Se", "4b", 0, 0, 0.5], ["Se", "4c", 0.25, 0.25, 0.25], ["S", "4d", 0.25, 0.25, 0.75]]}}, "notes_on_the_results": {"notes": ["Through its 3 Se and 2 S, La1 shares edges with 8 La, and corners with 9 La (La–S/Se–La 88 to 180°). Through its 3 Se and 1 S, La2 shares edges with 5 La, and corners with 10 La (La–S/Se–La 88 to 180°). That count leaves out Ge.", "No lower state came from starting with parallel spins."], "on_the_method": {"known_error": "On compounds with a large volume per atom in our tests, it missed measured formation enthalpies by 0.06 eV per atom and volumes by 1.7% on average. Its competing phases and elements may have used any of our builds. Put on one zero, their energies agreed within 0.13 meV per atom in nine of ten, but about one magnetic run in fifty ended in another state."}}, "run_times": {"relaxation_and_ground_state": ["The learned potential PET-MAD, first guess at the structure, which DFT may not use (16 atoms): 8 s on 4 vCPUs (AMD EPYC).", "r²SCAN+rVV10 single point, 2 runs (16 atoms): 19 s (4×4×4 k-mesh, light settings) and 25 s (3×3×3 k-mesh, spin-polarised) on 4 vCPUs (AMD EPYC).", "r²SCAN+rVV10 single point, 3 runs (16 atoms): from 8 s (4×4×4 k-mesh, spin-polarised, light settings) to 17 s (192 k-points) on 16 vCPUs (AMD EPYC), summing to 38 s.", "r²SCAN+rVV10 relaxation (16 atoms, 108 k-points, 4 steps): 21 s on 16 vCPUs (AMD EPYC).", "r²SCAN+rVV10 single point with band energies (16 atoms, 5×5×5 k-mesh, bands at 95 k-points): 32 s on 16 vCPUs (AMD EPYC).", "Together these used 28 vCPU-minutes."]}}